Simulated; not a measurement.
{"kind": "a ferroelectric domain wall in a random alloy", "material": "Al₀.₇₉₂Sc₀.₂₀₈N", "phase": "wurtzite (P6₃mc), whose non-polar parent has flat hexagonal layers. That phase is assumed, and needn't be the stable one, nor switch in practice", "condition": "on its own relaxed lattice", "wall": "180° wall on (11-20), the armchair inversion boundary", "method": "Plane-wave PAW DFT at 0 K, with no applied field and no zero-point energy, in the DFT code, whose builds are named with the runs below. The main method is r²SCAN+rVV10, on whose forces the structures were relaxed. The periodic cell has 240 sites and two walls, and is 24 Å long. It holds one random arrangement (number 1), with the guests spread evenly over the planes, and its lattice is the single domain's, relaxed in the host's shape. The wall's energy is the mean of four walls, from two cells in which the domains have changed places, so that the alloy's local preference for either domain cancels. One wall was then put at four places, 1.6 Å apart, which climbing elastic bands join, with the wall held flat, so that all the rows of atoms in one plane reverse together. A wall that moves row by row meets lower barriers. The learned potential PET-MAD proposed starts and steps. It relaxed 6 shaken copies of each single domain, 11 of each place of the wall and several starting paths for each band, and DFT tried the lowest. A copy of a single domain in which a row had reversed wasn't counted, though in a rich alloy one can be lower. The values in r²SCAN, PBEsol, LDA and HSE06 are single points on the main method's structures, stretched as each one's lattice of the pure host is, which tend to agree better than separate relaxations would. In a rich alloy the pure host's stretch leaves the other methods under stress. The DFT code's energies are on a shifted 2×2×1 k-mesh, at a cutoff of 540 eV (510 in HSE06). Its search for lower electronic states was on for each of those points, which were closed shells, without spin.", "numerical_checks": "One arrangement in a small cell is only a sample. Along one series of AlScN the wall's energy strayed from a smooth trend by up to about 20%. Barriers hold only for the cell that is named, since in AlN eight lone defects' effects on one changed by 100% of their mean size, on average, in a cell of twice the area.", "series": ["The 180° wall on (11-20), the armchair inversion boundary, in AlN alloyed with Sc, in arrangement 1, changing the share of its Al that is replaced", "The 180° wall on (11-20), the armchair inversion boundary, in AlN with about 21% of its Al replaced, in arrangement 1, changing the guests"], "lab_check": "No measured barrier or binding energy was found, nor any directly measured wall energy, so those are unchecked. The main method met five of six marks on walls' structure and gap, which were set beforehand. At GaN's (10-10) wall one domain's Ga layers lie 7.5 pm along c from the other's N layers, against a measured 8 ± 1 (7% less), and the wall expands by 4.7 pm, against 0 ± 4, which is the miss (1.7% of the planes' spacing; Labat et al., doi:10.1021/acsnano.5b03857). That plane is lower than (11-20), as is seen. The gap there is unchanged within 0.4%, where luminescence suggests a fall of 0.55% (arXiv:1607.04036). That met its mark only barely, so small changes of a gap shouldn't be trusted. In GaN with 31% Sc, the steps between facing columns are 2% larger for the metals, and 15% smaller for N, than those imaged in a film that its authors modelled at that share (arXiv:2312.08645).", "wall_energy_mJ_per_m2": {"r²SCAN+rVV10": 259, "r²SCAN": 247, "PBEsol": 245, "LDA": 258, "HSE06": 246}, "mean_barrier_of_the_three_steps_in_both_directions_mJ_per_m2": {"r²SCAN+rVV10": 220, "r²SCAN": 221, "PBEsol": 200, "LDA": 210, "HSE06": 218}, "agreement": "The methods agree on the sign of the wall's energy, and span 5% of the largest value. The methods agree on the sign of the mean barrier to one step of the wall, and span 10% of the largest value.", "frame": "The wall lies in the xy plane, with the domain A above it and B below, and a step moves it upwards, so that B grows. From the non-polar parent, A's cations are shifted against its anions towards +x, and B's towards −x, and at a 90° wall both towards +z as well. A row is a line of atoms along x.", "steps": [{"band": 1, "cations_in_the_rows_that_reverse": {"Al": 7, "Sc": 1}, "barrier_upwards_and_downwards_eV": {"r²SCAN+rVV10": [1.946, 1.707], "r²SCAN": [1.947, 1.712], "PBEsol": [1.753, 1.543], "LDA": [1.819, 1.602], "HSE06": [1.911, 1.674]}}, {"band": 2, "cations_in_the_rows_that_reverse": {"Al": 6, "Sc": 2}, "barrier_upwards_and_downwards_eV": {"r²SCAN+rVV10": [1.327, 1.436], "r²SCAN": [1.34, 1.44], "PBEsol": [1.217, 1.325], "LDA": [1.26, 1.373], "HSE06": [1.322, 1.423]}}, {"band": 3, "cations_in_the_rows_that_reverse": {"Al": 6, "Sc": 2}, "barrier_upwards_and_downwards_eV": {"r²SCAN+rVV10": [1.204, 1.541], "r²SCAN": [1.22, 1.554], "PBEsol": [1.11, 1.392], "LDA": [1.137, 1.434], "HSE06": [1.203, 1.535]}}], "in_r²SCAN+rVV10": {"lattice_Å": {"a": 3.198, "c": 5.01}, "shift_between_the_domains_as_a_share_of_the_pure_host's": 0.955, "wall's_area_in_the_cell_Å2": 111.0, "pure_host's_wall_energy_mJ_per_m2": 299, "bonds_and_charges": {"about": "An ion's neighbours are the counter-ions within 1.27 times the mean of its three shortest bonds.", "in_a_single_domain": {"Al": {"ions_by_number_of_neighbours": {"4": 95}, "shortest_mean_longest_bond_Å": [1.846, 1.904, 1.997], "least_and_most_Bader_charge": [2.49, 2.5]}, "N": {"least_and_most_Bader_charge": [-2.5, -1.98]}, "Sc": {"ions_by_number_of_neighbours": {"4": 25}, "shortest_mean_longest_bond_Å": [2.001, 2.06, 2.114], "least_and_most_Bader_charge": [1.86, 1.9]}}, "within_2.9_Å_of_the_walls": {"Al": {"ions_by_number_of_neighbours": {"4": 51}, "shortest_mean_longest_bond_Å": [1.825, 1.899, 2.002], "least_and_most_Bader_charge": [2.49, 2.5]}, "N": {"least_and_most_Bader_charge": [-2.5, -1.96]}, "Sc": {"ions_by_number_of_neighbours": {"4": 13}, "shortest_mean_longest_bond_Å": [1.979, 2.054, 2.141], "least_and_most_Bader_charge": [1.86, 1.89]}}}}, "gap_on_the_k-mesh,_which_misses_Γ,_in_a_single_domain_and_with_the_walls_eV": {"r²SCAN+rVV10": [4.28, 4.24], "HSE06": [5.21, 5.14]}, "structure_in_r²SCAN+rVV10": {"about": "The atoms within 2.9 Å of the plane where the domains were joined, in Å.", "cell": [[10.019, 0.0, 0.0], [0.0, 11.078, 0.0], [-0.026, 2.775, 24.066]], "atoms": ["Al -0.253 4.523 -2.428", "Al 2.178 6.333 -2.356", "N 0.275 6.366 -2.385", "N 2.698 4.491 -2.405", "Al -0.321 10.065 -2.389", "Al 2.199 0.848 -2.404", "N 0.292 0.813 -2.450", "N 2.787 10.151 -2.294", "Sc 4.797 4.519 -2.455", "Al 7.302 6.368 -2.346", "N 5.437 6.432 -2.219", "N 7.841 4.545 -2.471", "Sc 4.858 10.093 -2.430", "Al 7.321 0.871 -2.519", "N 5.458 0.939 -2.616", "N 7.768 10.063 -2.401", "Al -0.201 1.784 -0.885", "Al 2.178 3.586 -0.825", "N 0.264 3.610 -0.835", "N 2.689 1.778 -0.822", "Al -0.205 7.333 -0.824", "Al 2.229 9.120 -0.833", "N 0.300 9.147 -0.861", "N 2.722 7.295 -0.823", "Sc 4.811 1.748 -0.880", "Al 7.372 3.615 -0.878", "N 5.470 3.612 -0.808", "N 7.887 1.833 -1.012", "Al 4.664 7.318 -0.781", "Al 7.231 9.040 -0.869", "N 5.321 9.019 -0.754", "N 7.910 7.290 -0.833", "Al 0.421 10.073 0.797", "Al 2.841 0.771 0.811", "N -0.052 0.843 0.806", "N 2.348 10.032 0.823", "Al 0.365 4.543 0.839", "Al 2.817 6.376 0.858", "N -0.087 6.367 0.835", "N 2.323 4.540 0.830", "Al 5.385 9.982 0.836", "Sc 7.847 0.860 0.797", "N 4.786 0.645 0.834", "N 7.290 10.027 0.694", "Sc 5.432 4.638 0.916", "Al 8.013 6.314 0.797", "N 4.692 6.515 0.882", "N 7.565 4.490 0.815", "Al 0.456 7.277 2.406", "Al 2.938 9.150 2.386", "N -0.155 9.053 2.261", "N 2.355 7.314 2.453", "Al 0.444 1.802 2.398", "Al 2.853 3.630 2.419", "N -0.124 3.623 2.432", "N 2.384 1.769 2.378", "Al 5.346 7.293 2.415", "Sc 7.809 9.081 2.363", "N 4.899 9.141 2.465", "N 7.216 7.131 2.262", "Sc 5.287 1.733 2.501", "Al 7.985 3.584 2.453", "N 4.712 3.678 2.557", "N 7.349 1.820 2.541"]}, "run_times": ["r²SCAN+rVV10 relaxation of the unit cell, with starts or steps proposed by the learned potential PET-MAD, and its Berry phases (4 atoms): 26 s on 8 vCPUs (AMD EPYC).", "r²SCAN+rVV10 relaxations and elastic bands of a clean wall in the DFT code, with starts or steps proposed by the learned potential PET-MAD (60 atoms): 322 s on 8 vCPUs (AMD EPYC).", "r²SCAN+rVV10 single points, with a search for lower electronic states (60 atoms): 61 s on 8 vCPUs (AMD EPYC).", "r²SCAN+rVV10 relaxations of the alloy's two single domains, in the DFT code, with starts or steps proposed by the learned potential PET-MAD (240 atoms): 450 s on 16 vCPUs (AMD EPYC).", "r²SCAN+rVV10 relaxations of the alloy with the wall at one place, in the DFT code, with starts or steps proposed by the learned potential PET-MAD, 5 runs (240 atoms): 233 to 380 s each on 16 vCPUs (AMD EPYC, Intel Xeon).", "r²SCAN+rVV10 elastic bands of one step of the wall, in the DFT code, with starts or steps proposed by the learned potential PET-MAD, 3 runs (240 atoms): 1,792 to 1,800 s each on 16 vCPUs (AMD EPYC).", "r²SCAN+rVV10 single points, with a search for lower electronic states (240 atoms): 1,551 s on 16 vCPUs (AMD EPYC).", "r²SCAN relaxation of the unit cell, with starts or steps proposed by the learned potential PET-MAD, and its Berry phases (4 atoms): 22 s on 8 vCPUs (AMD EPYC).", "r²SCAN single points, with a search for lower electronic states (240 atoms): 1,739 s on 16 vCPUs (AMD EPYC).", "PBEsol relaxation of the unit cell, with starts or steps proposed by the learned potential PET-MAD, and its Berry phases (4 atoms): 20 s on 8 vCPUs (AMD EPYC).", "PBEsol single points, with a search for lower electronic states (240 atoms): 273 s on 16 vCPUs (AMD EPYC).", "LDA relaxation of the unit cell, with starts or steps proposed by the learned potential PET-MAD, and its Berry phases (4 atoms): 17 s on 8 vCPUs (AMD EPYC).", "LDA single points, with a search for lower electronic states (240 atoms): 401 s on 16 vCPUs (Intel Xeon).", "HSE06 relaxation of the unit cell, with starts or steps proposed by the learned potential PET-MAD (4 atoms): 19 s on 8 vCPUs (AMD EPYC).", "HSE06 single points, with a search for lower electronic states (240 atoms): 177 s on one H200."]}